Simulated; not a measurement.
{"formula": "Fr4I3Cl", "space_group": "Cmmm", "property": "spin–orbit splittings at the band edges", "method": {"name": "r²SCAN with spin–orbit coupling", "program": "dft", "known_error": "In our tests on 11 semiconductors with no atom heavier than tellurium, r²SCAN's split-off energies were typically 5% under the measured ones (in Carrier and Wei, arXiv:cond-mat/0403409), while its gaps are usually too narrow, and its spin splittings have had only one test against measurement (Sakano et al., arXiv:1205.3005)."}, "notes": ["The bands, and so the gap, were made self-consistent with spin–orbit coupling, with no atom moved.", "The crystal has an inversion, which with time reversal keeps every level twofold, so no band's spins are split.", "The remaining notes are on the crystal's structure and ground state.", "Nearly all the compounds of Fr from which the hull is built are copies of like elements' compounds, so a missing competing phase is likelier than usual.", "The gap of a halide in r²SCAN+rVV10 is typically 25 to 35% too narrow, by our tests.", "With spin–orbit coupling a gap in r²SCAN+rVV10 is usually too narrow, so it needn't be nearer the real one than the gap without."], "values": {"r²SCAN_gap_without_the_coupling_eV": 4.07, "r²SCAN_gap_with_the_coupling_eV": 3.79, "valence_top_at": "Γ", "conduction_bottom_at": "Γ", "valence_spin_splitting_meV": 0, "valence_spin_splitting_coefficient_α_eV_Å": 0, "conduction_spin_splitting_meV": 0, "conduction_spin_splitting_coefficient_α_eV_Å": 0}, "structure": {"cell": {"a": 10.821, "b": 15.281, "c": 5.397}, "sites": [["Fr", "4g", 0.2301, 0, 0], ["Fr", "4j", 0, 0.2385, 0.5], ["I", "2c", 0.5, 0, 0.5], ["I", "4e", 0.25, 0.25, 0], ["Cl", "2d", 0, 0, 0.5]], "relaxed_in": "r²SCAN+rVV10", "starting_structure": "a guess, made by putting other elements into another crystal's structure, with its cell estimated from like compounds, by learned potentials and a fit to DFT's volumes"}, "ground_state": {"method": "r²SCAN+rVV10", "program": "dft", "energy_above_hull_meV_per_atom": 70, "magnetic_order": "none"}, "notes_on_the_results": {"notes": ["Without the coupling, neither edge is a threefold level that lies clear of the other bands, so no split-off energy is given."]}, "run_times": {"this_property": ["r²SCAN single point, 2 runs (8 atoms): 24 s (24 k-points) and 54 s (96 k-points) on 4 vCPUs (Intel Xeon).", "r²SCAN single point with band energies, 2 runs (8 atoms, 24 k-points): 16 s (bands at 4 k-points) and 51 s (bands at 48 k-points) on 4 vCPUs (Intel Xeon).", "r²SCAN+SOC single point with band energies (8 atoms, 24 k-points, with a search for the band edges over many further k-points): 4.7 min on 16 vCPUs (Intel Xeon).", "Together these used 85 vCPU-minutes."]}}